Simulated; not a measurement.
{"formula": "Cu2BCl6", "space_group": "Ibam", "property": "plasma frequency and Fermi velocity", "method": {"name": "r²SCAN+U+rVV10 (U = 3 eV on Cu)", "program": "The DFT code and BoltzTraP2 26.3.1", "known_error": "In our tests on 28 metals, its plasma frequencies missed the measured ones by 13% in the median and were mostly too high, most of all in the magnets Fe and FeSn, at 1.7 and 2.6 times the measured."}, "notes": ["BoltzTraP2 interpolated the bands from 8512 irreducible k-points. The sums over the Fermi surface are at 300 K, without spin–orbit coupling. The plasma frequency is Drude's, unscreened. All electrons are taken to have one mean free path λ, which isn't calculated. Correlations that make electrons heavier are left out.", "These figures depend on the U, and this method can leave a real Mott insulator metallic.", "These are the figures of the magnetic order that is given, and can change much with that order.", "The remaining notes are on the crystal's structure and ground state.", "r²SCAN+U+rVV10 can choose the wrong magnetic order, or give one to a crystal that really has none."], "caution": "Some of these results are doubtful; see the notes after them.", "structure": {"cell": {"a": 6.237, "b": 11.734, "c": 11.431}, "sites": [["Cu", "8j", 0.0052, 0.1758, 0], ["B", "4a", 0, 0, 0.25], ["Cl", "8j", 0.1456, 0.6532, 0], ["Cl", "16k", 0.1805, 0.0906, 0.34]], "relaxed_in": "r²SCAN+U+rVV10 (U = 3 eV on Cu)", "starting_structure": "a calculated one from the Alexandria database"}, "values": {"plasma_frequency_eV": 0.6, "rms_fermi_velocity_1e5_m_per_s": 1.87, "resistivity_times_mean_free_path_1e-16_ohm_m2": 271, "lowest_plasma_frequency_eV": 0.21, "highest_plasma_frequency_eV": 0.97, "resistivity_times_mean_free_path_along_best_axis_1e-16_ohm_m2": 109, "resistivity_times_mean_free_path_along_worst_axis_1e-16_ohm_m2": null}, "ground_state": {"method": "r²SCAN+U+rVV10", "program": "dft", "energy_above_hull_meV_per_atom": 80, "magnetic_order": "antiferromagnetic", "kind_of_order_is_decided_in_this_method": false}, "notes_on_the_results": {"notes": ["The plasma frequency is 0.97 eV along a, 0.32 along c and 0.21 along b, with a root mean square of 0.60. On their own k-mesh, these sums have 0.092 states per eV and atom at the Fermi level.", "The resistivity times λ is 109 × 10⁻¹⁶ Ω m² along a, 833 along c and 1500 along b, with a harmonic mean of 271. A product of over 999 isn't given as a value, since it is only rough, and the k-mesh's noise can make it far too low.", "In this method it has few carriers, whose number rests on a slight overlap of the bands, so these figures are only rough.", "The remaining notes are on the crystal's structure and ground state.", "The crystal's relaxation began in space group C2/c with 18 atoms in the primitive cell, and ended within 0.03 Å of the higher symmetry of space group Ibam.", "The magnetic order is undecided, since the lowest states are too close to rank with confidence.", "The crystal comes out as a metal with its U, which suits insulators: a U favours moments, and an order of charges or orbitals that would open a gap can be missed."]}, "run_times": {"this_property": ["r²SCAN+U+rVV10 single point with band energies, 38 runs (18 atoms, 245 k-points, spin-polarised): from 1.8 min (bands at 53 k-points) to 11 min (bands at 369 k-points) on 16 vCPUs, summing to 3.0 h.", "BoltzTraP2, band interpolation and Boltzmann transport, 5 runs (18 atoms, 6 bands): from 3 s (53 irreducible k-points) to 40 s (2,730 irreducible k-points) on 4 vCPUs (AMD EPYC), summing to 57 s.", "BoltzTraP2, band interpolation and Boltzmann transport (18 atoms, 6 bands, 8,512 irreducible k-points): 3.1 min on 32 vCPUs (AMD EPYC).", "Together these used 50 vCPU-hours."]}}